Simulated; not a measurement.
{"series": "Core levels of the products of the adsorption of chlorinating gases on Ge(100)-(2×1), with one OH and one H on each dimer, and every OH on the same side of the row", "what_changes": "the gas", "about": "These values are gathered from the members' own records, and the series may have further members that aren't given here. A pair of members is compared in the methods that have both. The methods disagree on it if two put it in opposite orders, each by more than any stated margin, and it's otherwise too close to tell if one is within that margin. Signs are counted likewise. A percentage is null where the mean size is within the margin. Agreement between methods doesn't show that they're right.", "quantities": [{"quantity": "Cl 2p3/2 binding energy from the clean face's vacuum level, in eV", "methods_and_checks": ["Plane-wave PAW DFT in VASP 6.6.1, as the difference of total energies with and without a core hole, corrected on a surface for the hole's periodic images. Each functional takes the same structure, which r²SCAN+rVV10 in our DFT code relaxed, mostly from a learned potential's proposal. Each element's binding energies are tied to one measured line, so the functionals' agreement on their size shows little, and it's their changes between members that test them. The runs have a frozen core, and on our test molecules r²SCAN's 2p shifts of Al, Si, P and S were on average 6 to 7% larger than all-electron PySCF's, by up to 0.6 eV, and some metals' were off by as large a share or more. A small shift whose initial- and final-state parts nearly cancel can be off by a larger one. A member with unlike atoms of an element gives the sort that its note names. Unless the quantity names an element, that atom can be of another element from one member to the next, as the one that binds comes first. Outside metals each face has its own zero, its vacuum level, so a change of binding energy between faces includes that of their potentials, and spectra wouldn't show it as it stands. Members can differ in their site and coverage, and their own records have the known errors."], "members": [{"member": "HCl", "note": "2p3/2 of Cl, bonded to Ge of the surface", "r²SCAN": 203.55, "HSE06": 203.56, "PBEsol": 203.52}, {"member": "Cl2", "note": "2p3/2 of Cl, bonded to Ge of the surface", "r²SCAN": 203.39, "HSE06": 203.39, "PBEsol": 203.36}, {"member": "BCl3", "note": "2p3/2 of Cl, bonded to Ge of the surface; its sort is unchecked against measurements", "r²SCAN": 203.28, "HSE06": 203.29, "PBEsol": 203.25}], "agreement": {"margin": 0.1, "all methods": {"on_each_member's_sign": {"agree": 3, "disagree": 0}, "on_each_pair's_order": {"agree": 2, "disagree": 0, "too_close_to_tell": 1}}, "HSE06 against r²SCAN": {"on_each_member's_sign": {"agree": 3, "disagree": 0}, "on_each_pair's_order": {"agree": 2, "disagree": 0, "too_close_to_tell": 1}, "mean_difference": 0.00667, "mean_absolute_difference_as_percent_of_the_mean_size": 0.0, "mean_absolute_difference_in_changes_between_members_as_percent_of_their_mean_size": 3.7}, "PBEsol against r²SCAN": {"on_each_member's_sign": {"agree": 3, "disagree": 0}, "on_each_pair's_order": {"agree": 3, "disagree": 0}, "mean_difference": -0.03, "mean_absolute_difference_as_percent_of_the_mean_size": 0.0, "mean_absolute_difference_in_changes_between_members_as_percent_of_their_mean_size": 0.0}}}, {"quantity": "shift of the named atom's line from the free molecule's, in eV", "methods_and_checks": ["Plane-wave PAW DFT in VASP 6.6.1, as the difference of total energies with and without a core hole, corrected on a surface for the hole's periodic images. Each functional takes the same structure, which r²SCAN+rVV10 in our DFT code relaxed, mostly from a learned potential's proposal. Each element's binding energies are tied to one measured line, so the functionals' agreement on their size shows little, and it's their changes between members that test them. The runs have a frozen core, and on our test molecules r²SCAN's 2p shifts of Al, Si, P and S were on average 6 to 7% larger than all-electron PySCF's, by up to 0.6 eV, and some metals' were off by as large a share or more. A small shift whose initial- and final-state parts nearly cancel can be off by a larger one. A member with unlike atoms of an element gives the sort that its note names. Unless the quantity names an element, that atom can be of another element from one member to the next, as the one that binds comes first. Outside metals each face has its own zero, its vacuum level, so a change of binding energy between faces includes that of their potentials, and spectra wouldn't show it as it stands. Members can differ in their site and coverage, and their own records have the known errors."], "members": [{"member": "HCl", "note": "2p3/2 of Cl, bonded to Ge of the surface; counted from free HCl's Cl bonded to H", "r²SCAN": -3.84, "HSE06": -3.83, "PBEsol": -3.87}, {"member": "Cl2", "note": "2p3/2 of Cl, bonded to Ge of the surface; counted from free Cl2's Cl bonded to Cl", "r²SCAN": -4.53, "HSE06": -4.51, "PBEsol": -4.55}, {"member": "BCl3", "note": "1s of B in BCl2, bonded to 2 Cl, and to O of the surface; counted from free BCl3's B bonded to 3 Cl; its own record has a doubt; its sort is unchecked against measurements. Its energy was slow to settle, probably as electrons drifted into a level that the hole pulls down, so every functional's value may include some or all of that transfer.", "r²SCAN": -2.52, "HSE06": -2.53, "PBEsol": -2.55}], "agreement": {"margin": 0.1, "all methods": {"on_each_member's_sign": {"agree": 3, "disagree": 0}, "on_each_pair's_order": {"agree": 3, "disagree": 0}}, "HSE06 against r²SCAN": {"on_each_member's_sign": {"agree": 3, "disagree": 0}, "on_each_pair's_order": {"agree": 3, "disagree": 0}, "mean_difference": 0.00667, "mean_absolute_difference_as_percent_of_the_mean_size": 0.4, "mean_absolute_difference_in_changes_between_members_as_percent_of_their_mean_size": 1.5}, "PBEsol against r²SCAN": {"on_each_member's_sign": {"agree": 3, "disagree": 0}, "on_each_pair's_order": {"agree": 3, "disagree": 0}, "mean_difference": -0.0267, "mean_absolute_difference_as_percent_of_the_mean_size": 0.7, "mean_absolute_difference_in_changes_between_members_as_percent_of_their_mean_size": 0.5}}}, {"quantity": "shift from the substrate's own line, of a surface atom that the species has changed, in eV", "methods_and_checks": ["Plane-wave PAW DFT in VASP 6.6.1, as the difference of total energies with and without a core hole, corrected on a surface for the hole's periodic images. Each functional takes the same structure, which r²SCAN+rVV10 in our DFT code relaxed, mostly from a learned potential's proposal. Each element's binding energies are tied to one measured line, so the functionals' agreement on their size shows little, and it's their changes between members that test them. The runs have a frozen core, and on our test molecules r²SCAN's 2p shifts of Al, Si, P and S were on average 6 to 7% larger than all-electron PySCF's, by up to 0.6 eV, and some metals' were off by as large a share or more. A small shift whose initial- and final-state parts nearly cancel can be off by a larger one. A member with unlike atoms of an element gives the sort that its note names. Unless the quantity names an element, that atom can be of another element from one member to the next, as the one that binds comes first. Outside metals each face has its own zero, its vacuum level, so a change of binding energy between faces includes that of their potentials, and spectra wouldn't show it as it stands. Members can differ in their site and coverage, and their own records have the known errors."], "members": [{"member": "HCl", "note": "3d5/2 of surface Ge bonded to 3 Ge, and to Cl of the species", "r²SCAN": 0.66, "HSE06": 0.67, "PBEsol": 0.59}, {"member": "Cl2", "note": "3d5/2 of surface Ge bonded to 3 Ge, and to Cl of the species", "r²SCAN": 0.52, "HSE06": 0.54, "PBEsol": 0.47}, {"member": "BCl3", "note": "3d5/2 of surface Ge bonded to 3 Ge, and to Cl of the species; its sort is unchecked against measurements", "r²SCAN": 0.61, "HSE06": 0.62, "PBEsol": 0.54}], "agreement": {"margin": 0.1, "all methods": {"on_each_member's_sign": {"agree": 3, "disagree": 0}, "on_each_pair's_order": {"agree": 1, "disagree": 0, "too_close_to_tell": 2}}, "HSE06 against r²SCAN": {"on_each_member's_sign": {"agree": 3, "disagree": 0}, "on_each_pair's_order": {"agree": 1, "disagree": 0, "too_close_to_tell": 2}, "mean_difference": 0.0133, "mean_absolute_difference_as_percent_of_the_mean_size": 2.2, "mean_absolute_difference_in_changes_between_members_as_percent_of_their_mean_size": null}, "PBEsol against r²SCAN": {"on_each_member's_sign": {"agree": 3, "disagree": 0}, "on_each_pair's_order": {"agree": 1, "disagree": 0, "too_close_to_tell": 2}, "mean_difference": -0.0633, "mean_absolute_difference_as_percent_of_the_mean_size": 10.6, "mean_absolute_difference_in_changes_between_members_as_percent_of_their_mean_size": null}}}]}